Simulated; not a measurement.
{"series": "O on N's site in different crystals", "what_changes": "the host, in order of its band gap", "about": "These values are gathered from the members' own records, and the series may have further members that aren't given here. A pair of members is compared in the methods that have both. The methods disagree on it if two put it in opposite orders, each by more than any stated margin, and it's otherwise too close to tell if one is within that margin. Signs are counted likewise. A percentage is null where the mean size is within the margin. Agreement between methods doesn't show that they're right.", "quantities": [{"quantity": "the donor level, at which it stops being positive, in eV below the conduction-band bottom", "methods_and_checks": ["Each member is one guest atom in a supercell at one k-point, corrected for the cell's size, and usually by a larger cell in r²SCAN, which in narrow gaps has four. With VASP its structures were searched for in PBEsol and relaxed in r²SCAN, with rVV10 where that is named. The hybrids HSE06 and DD-RSH-CAM, in our DFT code, start mainly from those and from each other's, and r²SCAN's levels are set against HSE06's band edges, so the three aren't independent. Spin–orbit coupling is left out. Where an element has several sites, members may be on different ones. A value that isn't settled is left out, and the members' own records have further doubts. On 104 measured levels r²SCAN was 14% of the gap off on average, which passed our mark. It missed on 3d metals on a site and in Ge. On 105 measured levels HSE06 was 13% of the gap off on average, which passed our mark. It missed on 3d metals on a site, on interstitials and in Ge. On 98 measured levels DD-RSH-CAM was 16% of the gap off on average, which passed our mark. It missed on 3d metals on a site, on interstitials, in Ge, on single acceptors, on interstitial hydrogen and on 3d metals. The tests of the method as it's run here weren't blind: the calculation, and our rules for which values count, were refined after results on those cases had been seen, though nothing was fitted to them. In earlier blind tests against measurement, all three passed our mark on hydrogen and missed it on single donors, and r²SCAN passed it on 3d metals and missed it on single acceptors. A level in the gap is never negative, so the tally of signs says nothing here."], "members": [{"member": "InN (P6_3mc)", "note": "A hydrogen-like model gives it in each method.", "r²SCAN": 0.01, "HSE06": 0.0, "DD-RSH-CAM": 0.0}, {"member": "Ta3N5 (Cmcm)", "note": "A hydrogen-like model gives it in each method.", "r²SCAN": 0.0, "HSE06": 0.0, "DD-RSH-CAM": 0.0}, {"member": "GaN (P6_3mc)", "note": "A hydrogen-like model gives it in each method.", "r²SCAN": 0.03, "HSE06": 0.03, "DD-RSH-CAM": 0.03}, {"member": "YAl3N4 (Cm)", "note": "It is (+1/−1) in DD-RSH-CAM. It isn't settled in r²SCAN and HSE06.", "DD-RSH-CAM": 0.34}, {"member": "InAl7N8 (Cm)", "note": "It isn't settled in r²SCAN.", "HSE06": 0.32, "DD-RSH-CAM": 0.47}, {"member": "Al7BN8 (Cm)", "note": "None is counted, though there may be one, in r²SCAN. It isn't settled in HSE06 and DD-RSH-CAM."}, {"member": "GaAl7N8 (Cm)", "note": "It is (+1/−1) in HSE06 and DD-RSH-CAM. It isn't settled in r²SCAN.", "HSE06": 0.69, "DD-RSH-CAM": 0.83}, {"member": "ScAl7N8 (Cm)", "note": "It isn't settled in r²SCAN.", "HSE06": 0.56, "DD-RSH-CAM": 0.66}, {"member": "BN (P6_3/mmc)", "note": "It is (+1/−1) in HSE06. It rests on a trapped carrier's orbital in r²SCAN+rVV10.", "r²SCAN+rVV10": 1.27, "HSE06": 0.78, "DD-RSH-CAM": 1.2}, {"member": "AlN (P6_3mc)", "note": "It is (+1/−1) in r²SCAN. It isn't settled in HSE06 and DD-RSH-CAM.", "r²SCAN": 0.34}, {"member": "Si2CN4 (Aea2)", "r²SCAN": 3.08, "HSE06": 2.91, "DD-RSH-CAM": 3.59}, {"member": "Si3N4 (P6_3/m)", "note": "It is (+1/−1) in each method.", "r²SCAN": 1.77, "HSE06": 1.83, "DD-RSH-CAM": 2.25}, {"member": "BN (F-43m)", "note": "It is (+1/−1) in HSE06 and DD-RSH-CAM. It isn't settled in r²SCAN.", "HSE06": 0.4, "DD-RSH-CAM": 0.67}, {"member": "Si3N4 (P31c)", "note": "It is (+1/−1) in each method.", "r²SCAN": 1.91, "HSE06": 2.02, "DD-RSH-CAM": 2.48}], "agreement": {"margin": 0.05, "all methods": {"on_each_member's_sign": {"agree": 8, "disagree": 0, "too_close_to_tell": 3}, "on_each_pair's_order": {"agree": 51, "disagree": 0, "too_close_to_tell": 4}}, "HSE06 against DD-RSH-CAM": {"on_each_member's_sign": {"agree": 8, "disagree": 0, "too_close_to_tell": 3}, "on_each_pair's_order": {"agree": 51, "disagree": 0, "too_close_to_tell": 4}, "mean_difference": -0.24, "mean_absolute_difference_as_percent_of_the_mean_size": 21.7, "mean_absolute_difference_in_changes_between_members_as_percent_of_their_mean_size": 20.1}, "r²SCAN against DD-RSH-CAM": {"on_each_member's_sign": {"agree": 3, "disagree": 0, "too_close_to_tell": 3}, "on_each_pair's_order": {"agree": 12, "disagree": 0, "too_close_to_tell": 3}, "mean_difference": -0.258, "mean_absolute_difference_as_percent_of_the_mean_size": 18.8, "mean_absolute_difference_in_changes_between_members_as_percent_of_their_mean_size": 17.8}}}, {"quantity": "the acceptor level, at which it turns negative, in eV above the valence-band top", "methods_and_checks": ["Each member is one guest atom in a supercell at one k-point, corrected for the cell's size, and usually by a larger cell in r²SCAN, which in narrow gaps has four. With VASP its structures were searched for in PBEsol and relaxed in r²SCAN, with rVV10 where that is named. The hybrids HSE06 and DD-RSH-CAM, in our DFT code, start mainly from those and from each other's, and r²SCAN's levels are set against HSE06's band edges, so the three aren't independent. Spin–orbit coupling is left out. Where an element has several sites, members may be on different ones. A value that isn't settled is left out, and the members' own records have further doubts. On 104 measured levels r²SCAN was 14% of the gap off on average, which passed our mark. It missed on 3d metals on a site and in Ge. On 105 measured levels HSE06 was 13% of the gap off on average, which passed our mark. It missed on 3d metals on a site, on interstitials and in Ge. On 98 measured levels DD-RSH-CAM was 16% of the gap off on average, which passed our mark. It missed on 3d metals on a site, on interstitials, in Ge, on single acceptors, on interstitial hydrogen and on 3d metals. The tests of the method as it's run here weren't blind: the calculation, and our rules for which values count, were refined after results on those cases had been seen, though nothing was fitted to them. In earlier blind tests against measurement, all three passed our mark on hydrogen and missed it on single donors, and r²SCAN passed it on 3d metals and missed it on single acceptors. A level in the gap is never negative, so the tally of signs says nothing here."], "members": [{"member": "InN (P6_3mc)", "note": "None is counted, though there may be one, in each method."}, {"member": "Ta3N5 (Cmcm)", "note": "None is counted, though there may be one, in each method."}, {"member": "GaN (P6_3mc)", "note": "None was found in each method."}, {"member": "YAl3N4 (Cm)", "note": "It is (+1/−1) in DD-RSH-CAM. None is counted, though there may be one, in r²SCAN. It isn't settled in HSE06.", "DD-RSH-CAM": 3.91}, {"member": "InAl7N8 (Cm)", "note": "None is counted, though there may be one, in r²SCAN.", "HSE06": 4.28, "DD-RSH-CAM": 4.85}, {"member": "Al7BN8 (Cm)", "note": "None is counted, though there may be one, in r²SCAN. It isn't settled in HSE06 and DD-RSH-CAM."}, {"member": "GaAl7N8 (Cm)", "note": "It is (+1/−1) in HSE06 and DD-RSH-CAM. It isn't settled in r²SCAN.", "HSE06": 4.54, "DD-RSH-CAM": 5.15}, {"member": "ScAl7N8 (Cm)", "note": "None is counted, though there may be one, in r²SCAN.", "HSE06": 5.01, "DD-RSH-CAM": 5.5}, {"member": "BN (P6_3/mmc)", "note": "It is (+1/−1) in HSE06. It isn't settled in r²SCAN+rVV10.", "HSE06": 4.73, "DD-RSH-CAM": 5.65}, {"member": "AlN (P6_3mc)", "note": "It is (+1/−1) in r²SCAN. It isn't settled in HSE06 and DD-RSH-CAM.", "r²SCAN": 5.26}, {"member": "Si2CN4 (Aea2)", "r²SCAN": 3.4, "HSE06": 3.36, "DD-RSH-CAM": 4.6}, {"member": "Si3N4 (P6_3/m)", "note": "It is (+1/−1) in each method.", "r²SCAN": 4.0, "HSE06": 3.94, "DD-RSH-CAM": 4.63}, {"member": "BN (F-43m)", "note": "It is (+1/−1) in HSE06 and DD-RSH-CAM. None is counted, though there may be one, in r²SCAN.", "HSE06": 5.39, "DD-RSH-CAM": 5.88}, {"member": "Si3N4 (P31c)", "note": "It is (+1/−1) in each method.", "r²SCAN": 4.22, "HSE06": 4.11, "DD-RSH-CAM": 4.79}], "agreement": {"margin": 0.05, "all methods": {"on_each_member's_sign": {"agree": 8, "disagree": 0}, "on_each_pair's_order": {"agree": 26, "disagree": 1, "too_close_to_tell": 1}}, "HSE06 against DD-RSH-CAM": {"on_each_member's_sign": {"agree": 8, "disagree": 0}, "on_each_pair's_order": {"agree": 26, "disagree": 1, "too_close_to_tell": 1}, "mean_difference": -0.711, "mean_absolute_difference_as_percent_of_the_mean_size": 13.9, "mean_absolute_difference_in_changes_between_members_as_percent_of_their_mean_size": 47.5}, "r²SCAN against DD-RSH-CAM": {"on_each_member's_sign": {"agree": 3, "disagree": 0}, "on_each_pair's_order": {"agree": 2, "disagree": 0, "too_close_to_tell": 1}, "mean_difference": -0.8, "mean_absolute_difference_as_percent_of_the_mean_size": 17.1, "mean_absolute_difference_in_changes_between_members_as_percent_of_their_mean_size": 331.6}}}, {"quantity": "formation energy from the elements at 0 K, with the Fermi level in mid-gap, in eV", "methods_and_checks": ["The guest comes from its element at 0 K, and any atom that it replaces returns to its own, so no compound limits their chemical potentials. The Fermi level is in the middle of HSE06's gap, and each method has its own lowest charge there. The elements have r²SCAN's structures and magnetic orders in each method, but for weak moments and moves worth under 0.05 eV, and any change that r²SCAN found in a larger supercell is added in each. Unless it's noted otherwise, the r²SCAN and rev-vdW-DF2 values are VASP's, shifted by our DFT code's difference from it on single points in r²SCAN. The HSE06 value comes from the same code and supercells as its levels, with no dispersion forces. The rev-vdW-DF2 value comes from single points in VASP on r²SCAN's structures and spins, at each charge within 0.5 eV of the lowest in r²SCAN. HSE06's and rev-vdW-DF2's formation energies haven't been checked against measurements."], "members": [{"member": "InN (P6_3mc)", "r²SCAN": -3.91, "HSE06": -3.83, "rev-vdW-DF2": -3.82}, {"member": "Ta3N5 (Cmcm)", "r²SCAN": -3.51, "HSE06": -3.57, "rev-vdW-DF2": -3.37}, {"member": "GaN (P6_3mc)", "r²SCAN": -2.49, "HSE06": -2.46, "rev-vdW-DF2": -2.45}, {"member": "YAl3N4 (Cm)", "r²SCAN": -3.69, "HSE06": -3.61, "rev-vdW-DF2": -3.57}, {"member": "InAl7N8 (Cm)", "r²SCAN": -2.75, "HSE06": -2.63, "rev-vdW-DF2": -2.71}, {"member": "Al7BN8 (Cm)", "r²SCAN": -3.01, "HSE06": -2.93, "rev-vdW-DF2": -2.79}, {"member": "GaAl7N8 (Cm)", "r²SCAN": -2.29, "HSE06": -2.21, "rev-vdW-DF2": -2.26}, {"member": "ScAl7N8 (Cm)", "r²SCAN": -2.79, "HSE06": -2.72, "rev-vdW-DF2": -2.72}, {"member": "BN (P6_3/mmc)", "r²SCAN+rVV10": -0.34, "HSE06": -0.3, "rev-vdW-DF2": -0.31}, {"member": "AlN (P6_3mc)", "r²SCAN": -2.19, "HSE06": -2.11, "rev-vdW-DF2": -2.16}, {"member": "Si2CN4 (Aea2)", "r²SCAN": -0.29, "HSE06": -0.26, "rev-vdW-DF2": -0.36}, {"member": "Si3N4 (P6_3/m)", "r²SCAN": -1.0, "HSE06": -0.91, "rev-vdW-DF2": -0.97}, {"member": "BN (F-43m)", "r²SCAN": -0.25, "HSE06": -0.06, "rev-vdW-DF2": -0.12}, {"member": "Si3N4 (P31c)", "r²SCAN": -0.71, "HSE06": -0.62, "rev-vdW-DF2": -0.7}], "agreement": {"margin": 0.1, "all methods": {"on_each_member's_sign": {"agree": 13, "disagree": 0, "too_close_to_tell": 1}, "on_each_pair's_order": {"agree": 84, "disagree": 0, "too_close_to_tell": 7}}, "rev-vdW-DF2 against HSE06": {"on_each_member's_sign": {"agree": 13, "disagree": 0, "too_close_to_tell": 1}, "on_each_pair's_order": {"agree": 85, "disagree": 0, "too_close_to_tell": 6}, "mean_difference": -0.00643, "mean_absolute_difference_as_percent_of_the_mean_size": 3.2, "mean_absolute_difference_in_changes_between_members_as_percent_of_their_mean_size": 5.9}, "r²SCAN against HSE06": {"on_each_member's_sign": {"agree": 12, "disagree": 0, "too_close_to_tell": 1}, "on_each_pair's_order": {"agree": 74, "disagree": 0, "too_close_to_tell": 4}, "mean_difference": -0.0738, "mean_absolute_difference_as_percent_of_the_mean_size": 3.9, "mean_absolute_difference_in_changes_between_members_as_percent_of_their_mean_size": 3.8}}}]}